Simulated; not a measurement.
{"material": "amorphous SiO₂/largely crystalline HfO₂ with an oxide layer of 75% Al and 25% Ho", "family": "dipole layers between amorphous silica and largely crystalline hafnia", "design": {"dopant": "Al", "codopant": "Ho", "share": 25}, "added_cations_1e14_per_cm2": {"Al": 5.44, "Ho": 1.81}, "method": "Learned potentials made this structure. NEP89 quenched the two films, and PET-MAD relaxed them, and then, with every mass set to 25 u, melted the middle of the stack at 5000 K, held it at 3200 K for 4.5 ps, cooled it to 1400 K in 9 ps and then to 100 K, and relaxed it. r²SCAN in our DFT code at 500 eV (PAW, Γ point, dipole correction) then relaxed it for up to 12 steps, towards 0.12 eV/Å. Atoms tagged 0 stayed where the potentials put them, and those tagged 2 moved as one body. The undoped stacks' and crystalline oxides' values were calculated beforehand in our DFT code, with the same PAW files. A threshold shift is the vacuum step of a blank, which is the same stack with a layer of HfO₂, less this stack's. The learned potential is poor for open 4f shells, so it melted Y in place of Ho, and only the DFT relaxation tells the two apart. There Ho is trivalent, with its 4f electrons held in the core, so their levels are left out of the gap.", "check_against_measurements": "This method missed its check: for six elements, differences between mean shifts were 0.32 V off, where 0.25 was allowed and predicting no change gives 0.44. That supports a large change's direction, and not its size. The other quantities are unchecked. Measured with Al alone, in other stacks: +40 mV for each 10¹⁴/cm² (Suarez-Segovia et al., IEEE Electron Device Letters), and +0.12 V for 0.56 nm of its oxide (Zheng et al., IEEE Transactions on Electron Devices, 2022). No measured shift was compared for Ho.", "limits": "There is no silicon channel, gate metal or fixed charge, and the layer was put at the interface by hand. The potentials have no explicit long-range electrostatics. PET-MAD's energies favour large dipoles more than r²SCAN's do, so it probably exaggerates differences between layers. The slab's free faces can set its gap. The melt's height is fixed by an assumed volume for each oxide, which the added thickness mostly repeats.", "note": "This is one small glass. Its step scatters from glass to glass by 0.6 to 1.2 V, depending on the layer, so only the mean of many is a prediction. A state's shares are as our DFT code divides it among the atoms, and another division would give other shares.", "caution": "Some of these results are doubtful; see the notes after them.", "zero_of_the_shifts": "The blank only adds HfO₂ to HfO₂, which should shift nothing, yet its vacuum step lies 0.26 ± 0.05 V from that of the stack with no layer, for an unknown cause. So the zero of these shifts is unsure by about that much, and those from the blank were mostly more negative than the measured ones.", "threshold_shift_of_all_cells_V": {"mean": 0.084, "standard_error": 0.072, "cells": 127, "mean_from_the_stack_with_no_layer": 0.348}, "r2SCAN": {"vacuum_step_hafnia_less_silica_eV": -2.022, "slab_gap_eV": 4.444, "highest_filled_state_shares": {"O": 0.95, "Si": 0.01, "Hf": 0.01, "Al": 0.02, "Ho": 0.01}, "lowest_empty_state_shares": {"O": 0.39, "Si": 0.0, "Hf": 0.61, "Al": 0.0, "Ho": 0.0}, "threshold_shift_V": -0.363, "largest_force_left_eV_per_angstrom": 0.02, "dopants": {"Al": {"effective_coordination_number": 4.15, "oxygen_bond_angstrom": 1.789, "share_of_its_oxygens_on_Si": 0.3, "share_of_its_oxygens_on_Hf": 0.7}, "Ho": {"effective_coordination_number": 5.59, "oxygen_bond_angstrom": 2.24, "share_of_its_oxygens_on_Si": 0.18, "share_of_its_oxygens_on_Hf": 0.73}}, "Si_O_Si_bridges": 43, "oxygens_on_one_Si": 10, "O_O_bonds": 0}, "structure_from_the_learned_potentials": {"cell_angstrom": [10.5, 10.5, 29.0], "elements": "O Si Si Si O O O Si O O O Si Si O Si O Si Si Si O Si O O Si O O O Si Si O O O O O Si O O Si O O Si O O O O Si O O Si O O O O Si O Si O O O Si Si O O Si O O O O O O O O Hf O O Hf O O O O Hf O O Hf Hf O Hf O O O Hf O Hf O O O O O Hf O Hf O O O Hf O O Hf O O Hf Hf O O Hf O O O O Hf Hf O O O O Hf O Hf O O Hf O O O Hf O O O Hf O Hf O O Hf Al O O Al O O Al Ho O Al Ho O O O Al O O O Al O", "tags": "11100011111001000110111001011001110001011000001100101011000001110010000121212211121221122211111221212111221211112122221122111122221211222222112111111111111111111111", "positions_angstrom": [[5.373, 1.98, 12.155], [5.634, 3.232, 11.161], [6.335, 7.442, 9.447], [1.159, 3.825, 6.232], [6.919, 7.622, 6.248], [6.469, 1.469, 6.469], [10.316, 4.339, 10.269], [10.263, 3.893, 11.842], [10.062, 0.692, 12.907], [7.789, 0.566, 11.387], [5.372, 8.505, 10.201], [8.874, 3.632, 6.558], [10.361, 4.846, 8.733], [5.144, 10.341, 13.885], [3.841, 4.795, 6.036], [1.033, 4.197, 7.819], [7.846, 0.888, 7.147], [7.042, 1.167, 10.064], [4.602, 9.916, 10.187], [4.77, 3.497, 5.637], [6.013, 6.033, 12.08], [9.994, 1.11, 10.266], [10.249, 8.541, 13.311], [8.081, 8.376, 7.132], [1.217, 0.791, 8.469], [10.137, 4.944, 13.053], [1.856, 8.238, 7.65], [4.404, 9.175, 14.759], [0.502, 10.458, 9.737], [8.982, 2.022, 6.851], [10.392, 9.069, 9.101], [6.097, 4.42, 12.134], [5.569, 0.632, 9.874], [4.407, 6.376, 12.103], [2.26, 1.358, 7.366], [3.602, 4.779, 7.635], [3.718, 9.927, 8.859], [9.199, 1.314, 11.672], [2.317, 4.683, 5.444], [8.989, 2.872, 11.986], [4.444, 0.824, 12.783], [7.567, 8.204, 8.691], [1.594, 2.268, 6.217], [10.159, 4.002, 5.606], [4.715, 6.122, 5.714], [6.066, 3.047, 6.52], [4.208, 5.758, 14.683], [6.901, 2.765, 10.257], [0.318, 7.854, 8.125], [0.245, 6.421, 8.899], [1.094, 9.902, 11.215], [8.157, 9.908, 6.59], [1.606, 10.354, 13.917], [4.162, 3.597, 8.577], [1.065, 2.995, 12.238], [3.471, 6.629, 13.408], [7.372, 3.883, 5.996], [3.384, 2.216, 8.178], [7.768, 0.681, 8.732], [3.17, 9.232, 7.483], [5.41, 7.195, 6.724], [4.366, 3.706, 10.197], [6.735, 6.475, 10.683], [0.534, 9.81, 12.787], [5.585, 6.609, 8.239], [2.811, 0.039, 6.59], [3.915, 10.313, 11.596], [9.612, 7.793, 7.004], [8.996, 4.578, 7.88], [4.389, 8.449, 6.792], [5.712, 3.369, 8.092], [1.963, 6.23, 13.345], [4.261, 0.105, 23.128], [4.34, 5.258, 19.771], [5.734, 0.106, 21.743], [0.442, 1.953, 17.957], [2.969, 8.863, 23.5], [8.254, 7.104, 21.548], [9.636, 0.273, 17.638], [7.193, 8.925, 19.805], [0.272, 5.374, 17.726], [8.257, 3.605, 21.55], [4.605, 7.302, 18.257], [4.261, 3.606, 23.13], [6.846, 5.358, 22.034], [2.157, 8.858, 19.788], [8.467, 7.163, 19.39], [5.729, 7.107, 21.741], [0.162, 1.855, 23.551], [0.162, 8.857, 23.553], [6.777, 3.292, 15.971], [9.506, 3.528, 17.601], [8.362, 3.583, 19.35], [7.047, 1.767, 19.974], [1.776, 5.335, 19.905], [3.008, 0.107, 21.542], [5.409, 8.854, 23.556], [9.744, 8.938, 19.624], [9.513, 3.605, 23.131], [7.041, 5.263, 19.85], [1.595, 5.36, 22.029], [1.783, 1.933, 19.773], [9.706, 7.278, 17.693], [6.606, 3.274, 17.976], [1.599, 1.858, 22.027], [0.477, 7.109, 21.738], [1.052, 1.479, 15.89], [6.849, 1.856, 22.036], [7.1, 0.473, 17.82], [1.691, 6.981, 17.974], [3.078, 0.302, 19.419], [5.684, 5.525, 18.25], [5.733, 3.607, 21.744], [9.523, 5.338, 19.384], [1.598, 8.858, 22.026], [0.482, 0.108, 21.737], [0.16, 5.357, 23.553], [5.407, 5.357, 23.556], [3.961, 4.566, 17.366], [3.033, 3.755, 19.258], [9.511, 7.106, 23.13], [8.259, 0.1, 21.55], [4.983, 3.016, 15.403], [9.586, 1.907, 19.589], [4.854, 10.34, 18.74], [8.502, 0.115, 19.464], [3.006, 3.608, 21.546], [9.516, 0.104, 23.13], [8.22, 5.358, 23.504], [8.222, 1.858, 23.505], [0.642, 8.746, 18.145], [2.966, 5.362, 23.5], [4.259, 2.147, 19.15], [8.023, 9.188, 16.008], [6.847, 8.856, 22.034], [3.002, 7.116, 21.544], [0.481, 3.608, 21.738], [2.97, 1.859, 23.499], [4.258, 7.108, 23.129], [5.41, 1.856, 23.556], [3.062, 6.918, 19.457], [1.54, 3.701, 17.832], [8.22, 8.856, 23.506], [1.498, 2.037, 13.911], [3.692, 4.205, 15.62], [1.764, 0.102, 17.889], [3.315, 1.699, 13.506], [5.851, 6.502, 14.968], [0.664, 8.97, 16.133], [2.076, 3.887, 14.832], [0.915, 5.192, 14.234], [9.559, 7.83, 15.243], [7.119, 6.979, 17.964], [5.831, 1.466, 18.713], [6.093, 8.868, 17.604], [6.675, 6.604, 13.442], [3.486, 9.842, 15.897], [3.6, 8.194, 13.768], [8.285, 0.344, 16.433], [0.104, 5.762, 15.71], [5.473, 8.158, 15.518], [7.96, 1.794, 15.544], [1.774, 10.297, 15.802], [6.543, 5.332, 16.073]]}, "structure_after_r2SCAN": {"cell_angstrom": [10.5, 10.5, 29.0], "elements": "O Si Si Si O O O Si O O O Si Si O Si O Si Si Si O Si O O Si O O O Si Si O O O O O Si O O Si O O Si O O O O Si O O Si O O O O Si O Si O O O Si Si O O Si O O O O O O O O Hf O O Hf O O O O Hf O O Hf Hf O Hf O O O Hf O Hf O O O O O Hf O Hf O O O Hf O O Hf O O Hf Hf O O Hf O O O O Hf Hf O O O O Hf O Hf O O Hf O O O Hf O O O Hf O Hf O O Hf Al O O Al O O Al Ho O Al Ho O O O Al O O O Al O", "tags": "11100011111001000110111001011001110001011000001100101011000001110010000121212211121221122211111221212111221211112122221122111122221211222222112111111111111111111111", "positions_angstrom": [[5.478, 2.012, 12.104], [5.692, 3.273, 11.116], [6.343, 7.453, 9.416], [1.159, 3.825, 6.232], [6.919, 7.622, 6.248], [6.469, 1.469, 6.469], [10.235, 4.331, 10.238], [10.234, 3.868, 11.78], [10.074, 0.647, 12.849], [7.758, 0.567, 11.369], [5.427, 8.54, 10.197], [8.874, 3.632, 6.558], [10.361, 4.846, 8.733], [5.216, 10.386, 13.776], [3.841, 4.795, 6.036], [1.033, 4.197, 7.819], [7.846, 0.888, 7.147], [7.04, 1.196, 10.042], [4.637, 9.942, 10.151], [4.77, 3.497, 5.637], [6.091, 6.061, 11.952], [9.967, 1.09, 10.243], [10.372, 8.52, 13.151], [8.081, 8.376, 7.132], [1.217, 0.791, 8.469], [10.147, 4.926, 12.982], [1.856, 8.238, 7.65], [4.419, 9.206, 14.564], [0.498, 10.468, 9.697], [8.982, 2.022, 6.851], [10.392, 9.069, 9.101], [6.15, 4.453, 12.11], [5.561, 0.687, 9.814], [4.495, 6.431, 11.892], [2.26, 1.358, 7.366], [3.602, 4.779, 7.635], [3.718, 9.927, 8.859], [9.181, 1.283, 11.65], [2.317, 4.683, 5.444], [8.985, 2.838, 11.997], [4.51, 0.882, 12.698], [7.567, 8.204, 8.691], [1.594, 2.268, 6.217], [10.159, 4.002, 5.606], [4.715, 6.122, 5.714], [6.066, 3.047, 6.52], [4.269, 5.832, 14.433], [6.955, 2.803, 10.212], [0.318, 7.854, 8.125], [0.245, 6.421, 8.899], [1.18, 9.955, 11.124], [8.157, 9.908, 6.59], [1.713, 10.415, 13.737], [4.162, 3.597, 8.577], [1.076, 2.995, 12.049], [3.52, 6.681, 13.16], [7.372, 3.883, 5.996], [3.384, 2.216, 8.178], [7.768, 0.681, 8.732], [3.17, 9.232, 7.483], [5.41, 7.195, 6.724], [4.391, 3.726, 10.196], [6.828, 6.446, 10.572], [0.615, 9.827, 12.669], [5.585, 6.609, 8.239], [2.811, 0.039, 6.59], [3.946, 10.37, 11.544], [9.612, 7.793, 7.004], [8.996, 4.578, 7.88], [4.389, 8.449, 6.792], [5.712, 3.369, 8.092], [2.026, 6.238, 13.042], [4.326, 0.24, 22.759], [4.399, 5.389, 19.441], [5.798, 0.241, 21.374], [0.496, 2.083, 17.649], [3.033, 8.997, 23.131], [8.318, 7.239, 21.179], [9.688, 0.4, 17.317], [7.241, 9.05, 19.437], [0.399, 5.495, 17.498], [8.321, 3.74, 21.181], [4.711, 7.439, 17.953], [4.326, 3.74, 22.761], [6.91, 5.493, 21.665], [2.222, 8.989, 19.453], [8.528, 7.284, 19.044], [5.793, 7.241, 21.372], [0.227, 1.99, 23.182], [0.226, 8.991, 23.184], [6.88, 3.388, 15.613], [9.584, 3.66, 17.284], [8.421, 3.701, 18.996], [7.093, 1.891, 19.611], [1.816, 5.47, 19.504], [3.072, 0.241, 21.173], [5.474, 8.989, 23.187], [9.792, 9.077, 19.309], [9.578, 3.74, 22.762], [7.101, 5.389, 19.496], [1.659, 5.494, 21.66], [1.858, 2.057, 19.431], [9.797, 7.382, 17.412], [6.688, 3.375, 17.623], [1.663, 1.992, 21.658], [0.542, 7.243, 21.369], [1.07, 1.572, 15.642], [6.913, 1.99, 21.667], [7.16, 0.603, 17.454], [1.792, 7.137, 17.622], [3.162, 0.432, 19.064], [5.762, 5.654, 17.92], [5.798, 3.741, 21.374], [9.578, 5.454, 19.084], [1.662, 8.993, 21.657], [0.547, 0.242, 21.368], [0.224, 5.492, 23.184], [5.471, 5.492, 23.187], [4.025, 4.694, 17.062], [3.116, 3.878, 18.903], [9.576, 7.241, 22.761], [8.324, 0.234, 21.181], [5.07, 3.094, 15.145], [9.638, 2.029, 19.271], [4.939, 10.474, 18.412], [8.546, 0.248, 19.104], [3.07, 3.743, 21.177], [9.58, 0.238, 22.76], [8.284, 5.493, 23.135], [8.287, 1.993, 23.136], [0.701, 8.867, 17.858], [3.03, 5.496, 23.131], [4.32, 2.271, 18.752], [8.076, 9.263, 15.742], [6.911, 8.991, 21.664], [3.066, 7.25, 21.175], [0.545, 3.743, 21.369], [3.034, 1.993, 23.13], [4.323, 7.242, 22.76], [5.474, 1.99, 23.187], [3.148, 7.057, 19.093], [1.622, 3.801, 17.491], [8.284, 8.99, 23.137], [1.564, 2.101, 13.717], [3.773, 4.279, 15.338], [1.825, 0.211, 17.566], [3.395, 1.784, 13.398], [5.9, 6.59, 14.747], [0.67, 9.086, 15.862], [2.156, 3.961, 14.595], [1.001, 5.266, 14.029], [9.606, 7.876, 15.035], [7.202, 7.102, 17.608], [5.899, 1.605, 18.327], [6.18, 8.999, 17.298], [6.762, 6.709, 13.263], [3.51, 9.866, 15.706], [3.62, 8.244, 13.548], [8.357, 0.435, 16.085], [0.245, 5.894, 15.49], [5.499, 8.208, 15.303], [8.054, 1.882, 15.194], [1.823, 10.388, 15.593], [6.61, 5.417, 15.812]]}, "notes_on_the_results": {"known_limit": "Where our DFT code holds a lanthanide's 4f shell in the core, it uses pslibrary's PAW files with an added f projector. That projector was set by agreement with VASP, so a repeat in VASP isn't wholly independent. "}, "run_times": ["melt and quench of 2 cells with the learned potential PET-MAD, 64 runs (164 atoms): 3,241 to 6,886 s each on 4 vCPUs (AMD EPYC, Intel Xeon).", "r²SCAN relaxation in our DFT code, 128 runs (164 atoms): 120 to 968 s each on 16 vCPUs (AMD EPYC, Intel Xeon).", "HSE06 single point in our DFT code, 4 runs (164 atoms): 566 to 756 s each on 16 vCPUs (AMD EPYC, Intel Xeon)."]}